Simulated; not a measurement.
{"formula": "BaPd2Zn5", "space_group": "Immm", "property": "electric field gradients and quadrupole couplings", "method": {"name": "r²SCAN", "program": "our DFT code", "known_error": "In our tests on 74 crystals, 83 quadrupole couplings of various elements lay typically 10% from the measured ones, and within 25% four times in five, though small ones can be far off."}, "notes": ["The gradients are for atoms at rest. Vzz is the tensor's principal value of largest size. A coupling is the size of eQVzz/h, for the isotope's tabulated quadrupole moment Q (Stone, IAEA, INDC(NDS)-0833, 2021). A site's number counts its element's sites in the structure's order.", "The gradient at Pd is what is left of large parts that cancel. In our repeats of gradients over 0.3 × 10²¹ V/m² that passed our other checks, our DFT code's and VASP's sizes differed by over a quarter at 3 of 36 sites of Pd and 12 of 55 of Pt."], "caution": "Some of these results are doubtful; see the notes after them.", "structure": {"cell": {"a": 4.165, "b": 7.33, "c": 10.154}, "sites": [["Ba", "2a", 0, 0, 0], ["Pd", "4j", 0.5, 0, 0.2582], ["Zn", "2d", 0.5, 0, 0.5], ["Zn", "8l", 0, 0.1799, 0.3449]], "relaxed_in": "r²SCAN", "starting_structure": "a calculated one from the Alexandria database"}, "values": {"sites": {"Ba": {"Vzz_1e21_V_per_m2": 4.77, "asymmetry": 0.72, "isotope": "137Ba", "quadrupole_coupling_size_MHz": 27.2, "highest_NQR_line_MHz": 14.7}, "Pd": {"Vzz_1e21_V_per_m2": 2.03, "asymmetry": 0.6, "isotope": "105Pd", "quadrupole_coupling_size_MHz": 32.4, "highest_NQR_line_MHz": 9.15}, "Zn1": {"Vzz_1e21_V_per_m2": -8.17, "asymmetry": 0.11, "Vzz_axis": "along c (towards a neighbouring Pd)", "isotope": "67Zn", "quadrupole_coupling_size_MHz": 24.1, "highest_NQR_line_MHz": 7.22}, "Zn2": {"Vzz_1e21_V_per_m2": 3.33, "asymmetry": 0.74, "Vzz_axis": "along c", "isotope": "67Zn", "quadrupole_coupling_size_MHz": 9.81, "highest_NQR_line_MHz": 2.71}}}, "ground_state": {"method": "r²SCAN", "program": "our DFT code", "energy_above_hull_meV_per_atom": 87, "magnetic_order": "none"}, "notes_on_the_results": {"notes": ["At Ba and Pd, a coarser mesh of k-points may change the gradient by up to a quarter, or by 0.04 × 10²¹ V/m² where it is small."]}, "run_times": {"this_property": ["Our DFT code, r²SCAN single point with electric field gradients, 2 runs (8 atoms): 14 s (1,215 k-points) and 23 s (2,560 k-points) on 16 vCPUs (AMD EPYC)."]}}